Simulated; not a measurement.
{"formula": "MgCdTe2", "space_group": "I-42d", "property": "Seebeck coefficient against doping and temperature", "of": {"carriers": "electrons"}, "method": {"name": "Boltzmann equation at a constant relaxation time, on r²SCAN's bands with spin–orbit coupling and without rVV10", "program": "The DFT code and BoltzTraP2 26.3.1"}, "notes": ["BoltzTraP2 interpolated the bands from 107 k-points that symmetry leaves distinct, and misses further points near the edges by about 1 meV.", "Each mass is that of one parabolic band with as many electrons and the same conductivity or Seebeck coefficient.", "The values without an axis are for grains of all orientations side by side.", "While one sign of carrier conducts, the coefficient depends on how the relaxation time changes with energy, and not on its length. The second set of values has scattering in proportion to the density of states, which in doped crystals missed measurements by more, nearly always falling short, and sometimes had the wrong sign.", "Doping only moves the Fermi level in the static crystal's bands, which is crude at 10²¹ per cm³. Phonon drag and polarons are left out, and whether the crystal can be so doped or so heated isn't calculated.", "The remaining notes are on the crystal's structure and ground state.", "The gap in r²SCAN+rVV10 is typically 20 to 30% too narrow, by our tests.", "With spin–orbit coupling a gap in r²SCAN+rVV10 is usually too narrow, so it needn't be nearer the real one than the gap without."], "caution": "Some of these results are doubtful; see the notes after them.", "structure": {"cell": {"a": 6.471, "c": 12.977}, "sites": [["Mg", "4a", 0, 0, 0], ["Cd", "4b", 0, 0, 0.5], ["Te", "8d", 0.2441, 0.25, 0.125]], "relaxed_in": "r²SCAN+rVV10", "starting_structure": "a calculated one from the Materials Project"}, "values": {"net_doping_per_cm3": [1e+18, 1e+19, 1e+20, 1e+21], "seebeck_coefficient_microvolt_per_K": {"300 K": [-262, -100, -26, null], "600 K": [-353, -170, -54, null], "900 K": [-410, -221, -85, null]}, "seebeck_coefficient_with_scattering_by_density_of_states_microvolt_per_K": {"300 K": [-212, -63, -5, null], "600 K": [-297, -119, -12, null], "900 K": [-348, -160, -22, null]}, "seebeck_coefficient_by_axis_microvolt_per_K": {"a": {"300 K": [-262, -100, -27, null], "600 K": [-353, -170, -54, null], "900 K": [-411, -222, -88, null]}, "c": {"300 K": [-262, -99, -26, null], "600 K": [-352, -169, -52, null], "900 K": [-408, -219, -79, null]}}, "conductivity_over_relaxation_time_1e18_per_ohm_m_s": {"300 K": [0.16, 1.5, 11, null], "600 K": [0.15, 1.4, 11, null], "900 K": [0.14, 1.3, 10, null]}, "conductivity_over_relaxation_time_by_axis_1e18_per_ohm_m_s": {"a": {"300 K": [0.17, 1.6, 11, null], "600 K": [0.15, 1.5, 11, null], "900 K": [0.14, 1.4, 10, null]}, "c": {"300 K": [0.16, 1.5, 11, null], "600 K": [0.15, 1.4, 10, null], "900 K": [0.14, 1.3, 9.6, null]}}, "fermi_level_above_the_conduction_band_bottom_eV": {"300 K": [-0.01, 0.09, 0.39, null], "600 K": [-0.08, 0.07, 0.38, null], "900 K": [-0.17, 0.03, 0.35, null]}, "conductivity_mass_in_electron_masses": {"300 K": [0.17, 0.18, 0.26, null], "600 K": [0.19, 0.19, 0.26, null], "900 K": [0.2, 0.21, 0.28, null]}, "seebeck_mass_in_electron_masses": {"300 K": [0.16, 0.17, 0.19, null], "600 K": [0.17, 0.17, 0.19, null], "900 K": [0.17, 0.18, 0.21, null]}, "highest_power_factor_over_relaxation_time_1e10_W_per_m_K2_s": {"300 K": 1.6, "600 K": 4.3, "900 K": 8.7}, "doping_at_that_power_factor_per_cm3": {"300 K": 5e+18, "600 K": 2e+19, "900 K": 2e+20}, "seebeck_coefficient_at_that_power_factor_microvolt_per_K": {"300 K": -136, "600 K": -136, "900 K": -73}, "with_a_coefficient_of_at_least_100_microvolt_per_K": {"highest_power_factor_over_relaxation_time_1e10_W_per_m_K2_s": {"900 K": 7.7}, "doping_at_that_power_factor_per_cm3": {"900 K": 4e+19}, "seebeck_coefficient_at_that_power_factor_microvolt_per_K": {"900 K": -133}}, "gap_of_these_bands_eV": 1.91}, "ground_state": {"method": "r²SCAN+rVV10", "program": "dft", "energy_above_hull_meV_per_atom": 3, "magnetic_order": "none"}, "notes_on_the_results": {"notes": ["The bands have a gap of 1.91 eV, against a gap of 2.17 eV without spin–orbit coupling.", "Within 0.3 eV of their bottom, the conduction bands have minima at Γ (one valley).", "A null Seebeck coefficient at one doping is where the Fermi level would lie over 0.5 eV beyond the gap, which wasn't calculated.", "The highest power factor is sought among the dopings of 10¹⁷ to 10²¹ per cm³ that give the coefficient the carriers' own sign, and leave the Fermi level within 0.5 eV of the gap. At 900 K it is still rising at one of those limits. At 900 K its coefficient is under 100 μV/K in size, so the carriers' own conduction of heat would leave a poor thermoelectric."], "on_the_method": {"known_error": "In our only tests with gaps over 1 eV in r²SCAN, on three oxides and TiCoSb, whose gaps reach 2.2 eV, it fell short of all 14 measured coefficients, typically by a third."}}, "run_times": {"this_property": ["r²SCAN single point, 2 runs (8 atoms): 8 s (32 k-points) and 11 s (147 k-points) on 4 vCPUs (AMD EPYC).", "r²SCAN single point with band energies, 2 runs (8 atoms, 32 k-points): 6 s (bands at 3 k-points) and 11 s (bands at 39 k-points) on 4 vCPUs (AMD EPYC).", "r²SCAN+SOC single point with band energies, 3 runs (8 atoms, 32 k-points): from 17 s (bands at 20 k-points) to 31 s (bands at 70 k-points) on 16 vCPUs (AMD EPYC), summing to 65 s.", "r²SCAN+SOC single point with band energies (8 atoms, 32 k-points, bands at 3 k-points): 23 s on 4 vCPUs (AMD EPYC).", "BoltzTraP2, band interpolation and Boltzmann transport (8 atoms, 18 bands, 107 irreducible k-points): 9 s on 4 vCPUs (Intel Xeon).", "BoltzTraP2, band interpolation and search for valleys (8 atoms, 18 bands, 107 irreducible k-points): 8 s on 4 vCPUs (Intel Xeon).", "Together these used 22 vCPU-minutes."]}}